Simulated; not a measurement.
{"formula": "KBa3TaO6", "space_group": "R-3c", "property": "electric field gradients and quadrupole couplings", "method": {"name": "r²SCAN", "program": "dft", "known_error": "In our tests on 74 crystals, 83 quadrupole couplings of various elements lay typically 10% from the measured ones, and within 25% four times in five, though small ones can be far off."}, "notes": ["The gradients are for atoms at rest. Vzz is the tensor's principal value of largest size. A coupling is the size of eQVzz/h, for the isotope's tabulated quadrupole moment Q (Stone, IAEA, INDC(NDS)-0833, 2021).", "Spin–orbit coupling is left out, which can move the gradients at and beside Ta. In our tests it moved some heavy elements' by next to nothing, and Bi's in Bi₂Se₃ by over half.", "The remaining notes are on the crystal's structure and ground state.", "In a wide-gap oxide of Ti, V, Nb, Ta, Mo or W, the gap in r²SCAN is typically 0 to 15% below the measured edge of absorption, by our tests."], "structure": {"cell": {"a": 10.204, "c": 12.735}, "sites": [["K", "6a", 0, 0, 0.25], ["Ba", "18e", 0.3535, 0, 0.25], ["Ta", "6b", 0, 0, 0], ["O", "36f", 0.0209, 0.1721, 0.4097]], "relaxed_in": "r²SCAN", "starting_structure": "a guess, made by putting other elements into another crystal's structure, and relaxing or resizing it with learned potentials"}, "values": {"sites": {"K": {"Vzz_1e21_V_per_m2": -7.42, "asymmetry": 0.0, "Vzz_axis": "along c", "isotope": "39K", "quadrupole_coupling_size_MHz": 10.8, "highest_NQR_line_MHz": 5.41}, "Ba": {"Vzz_1e21_V_per_m2": -16.8, "asymmetry": 0.02, "isotope": "137Ba", "quadrupole_coupling_size_MHz": 96.1, "highest_NQR_line_MHz": 48.1}, "Ta": {"Vzz_1e21_V_per_m2": 3.39, "asymmetry": 0.0, "isotope": "181Ta", "quadrupole_coupling_size_MHz": 260, "highest_NQR_line_MHz": 55.7}, "O": {"Vzz_1e21_V_per_m2": -1.0, "asymmetry": 0.7, "isotope": "17O", "quadrupole_coupling_size_MHz": 0.618, "highest_NQR_line_MHz": 0.172}}}, "ground_state": {"method": "r²SCAN", "program": "dft", "energy_above_hull_meV_per_atom": 0, "magnetic_order": "none"}, "run_times": {"this_property": ["r²SCAN single point with electric field gradients (22 atoms, 108 k-points): 16 s on 4 vCPUs (AMD EPYC)."]}}